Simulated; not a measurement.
{"reaction": "[CeF₂(H₂O)₆]²⁺ ⇌ [CeF₂(OH)(H₂O)₄]⁺ + H₂O + H⁺", "what": "Loss of a proton from Ce(IV) with 2 × fluoride, at a net charge of +2", "ligand": {"name": "fluoride", "as_a_neutral_molecule": "HF", "SMILES_without_its_movable_protons,_and_with_its_donors_numbered": "[F-:1]"}, "about": "An equilibrium in water at 25 °C and infinite dilution, of the sort that decides what wet etches, cleans and polishes dissolve and keep in solution. A complex here has one central atom, and is given in its lowest form found, with whatever number of bound waters that has. Ions and ligands are crossed to fill series, so many of these species would really precipitate, polymerise or react further, or form too slowly to be seen, and none of that is considered.", "series": ["Loss of a proton from M(IV) with 2 × fluoride, at a net charge of +2", "Loss of a proton from Ce(IV) with 2 × L, at a net charge of +2", "Loss of a proton from Ce(IV) with n × fluoride, at a net charge of +4 − n", "Loss of a proton from Ce(IV) with 2 × fluoride, at a net charge of q"], "method": {"solvent": "There are two models of the water, both inside a continuum. The fuller one gives each solute 12 explicit outer waters, beyond any that are bound to its centre. The other has no outer waters. The continuum has no hydrogen bonds, and hydrates small or highly charged ions too weakly, so without outer waters a reaction that neutralises charge is often too favourable by many powers of ten.", "structures": "The learned potential OrbMol-v2, with a cheap continuum and corrections from DFT, searched the number of bound waters, the donors, the protons' places, the shape and the conformation. The lowest forms were then relaxed in B3LYP-D4 by PySCF, in C-PCM water with SMD's radii, with def2-SVP on H to F, def2-TZVP on heavier atoms (less the main groups' f functions), and diffuse functions on N, chalcogens and halogens. They were ranked by their free energy in ωB97M-V, the main method, less 8 kJ/mol for each bound water, which is our estimate of its gain from outer waters. The lowest was given outer waters, as were any close second and any likely form with one or two more bound waters, which may last only among outer ones. The lowest of those was then taken, by that method and the potential's vibrations, or by DFT's own where those were in doubt. It's used in every method. The model with no outer waters uses the form from which that cluster was begun, which needn't be its own lowest. Except under its clusters, a species is described below as it is with no outer waters.", "outer_waters": "The learned potential searched about 250 arrangements of the outer waters on that form, and B3LYP-D4 relaxed the whole of the likeliest cluster in which the solute keeps its protons and ligands. Its vibrations are from one-sided differences of DFT's forces, less the potential's estimate of their anharmonic error. A solute X has the chemical potential of X(H₂O)₁₂, less that of (H₂O)₁₂ at a twelfth of the liquid's concentration. One minimum so stands for the liquid's many arrangements. Bound waters may come off as it relaxes, which leaves more than 12 outer ones, and those further ones are subtracted at water's own chemical potential. The solute's conformation isn't searched again among the waters, so it may keep an inner hydrogen bond that they would really open. A free ligand, or an ion with only water's ligands, usually has the mean of two or three independent searches. Any CCSD(T) value with outer waters is ωB97M-V's, plus what CCSD(T) changes in the reaction without them, in which each proton is for this counted as H₃O⁺ less H₂O. There is none if a species has another form among the waters.", "free_energies": "All methods share the terms for nuclear motion: a rigid rotor with B3LYP-D4's unscaled harmonic vibrations, from differences of its forces, with Grimme's free-rotor entropy for modes under about 100 cm⁻¹. Small imaginary wavenumbers, which waters' nearly free turns often give, count as real. The terms include the spin's multiplicity and the symmetry number, which for a complex and its clusters is that of its donors on the nearest ideal polyhedron, halved if it's chiral and its ligand isn't. A linear complex has the whole molecule's, if that is larger. Other forms, conformers and orbital degeneracy aren't counted. Solutes are at 1 mol/L, and water is the pure liquid.", "stand_ins": "So it searched again, with a closed-shell element standing in for the centre, for the forms and outer waters of [CeF₂(H₂O)₇]²⁺, and for the forms and outer waters of [CeF₂(OH)(H₂O)₅]⁺. DFT relaxed both results with the real element, and the second was taken if it was clearly lower or a new form.", "energies": "Final energies are single points by PySCF, in the def2-TZVPD basis with density fitting, in SMD's continuum of water at 25 °C, with SMD18's radii for Br and I and at least 2 Å for each metal. Elements past Kr have def2's scalar-relativistic core potentials, and there is no other relativity, no spin–orbit coupling and no counterpoise correction. The second continuum is C-PCM, with 1.2 times the van der Waals radii (1.32 Å for H, and at least 2.4 Å for metals) and no surface tensions. The values in a vacuum are on the same structures. There most ions with two or more negative charges don't bind their last electrons, which only the basis holds in. Ce has def2-TZVP, with no diffuse functions.", "water": "With outer waters, a water molecule's chemical potential is the step from (H₂O)₁₂ to (H₂O)₁₃, by the means of about 16 searches of each. Without them, it's that of one molecule in the continuum, at 55.34 mol/L.", "protons": "With outer waters, the proton's chemical potential is calculated, as the step from (H₂O)₁₂ to H⁺(H₂O)₁₂. Without them it isn't calculated: its hydration free energy is −1112.5 kJ/mol, which Tissandier and colleagues derived from measurements (as given by Kelly, Cramer and Truhlar, J. Phys. Chem. B 111, 408).", "properties": "Charges, spins and Wiberg's bond orders are of ωB97M-V's orbitals in SMD, in intrinsic atomic orbitals that are built on the free atoms' Hartree–Fock orbitals. The frontier levels are that calculation's too, where the lowest empty one is often a diffuse state, and the dipole is about the centre of mass.", "tests": "Of 464 species that were searched again with twice the starts, 13 came out over 14 kJ/mol lower with outer waters, which is 2.5 powers of ten in a constant, and 13 as much higher. The largest fall was 25 kJ/mol. Of 925 searches of outer waters on ions that had several, 1 ended over 25 kJ/mol above their middle one, or the lower of two. Such a stray is left out, but wouldn't be noticed in a complex with a ligand, which nearly always has only one. In 189 reactions with no outer waters, ωB97M-V/def2-QZVPPD was 2.9 kJ/mol from the main method on average (4.2% of their free energies' mean size). In 189 reactions with no outer waters, ωB97M-V by Psi4 was 0.9 kJ/mol from the main method on average (1.3% of their free energies' mean size).", "runs": "The runs below include those on rival forms, whose warnings needn't apply to the forms that are used."}, "results": [{"model": "with 12 outer waters", "equation": "[CeF₂(H₂O)₆]²⁺ ⇌ [CeF₂(OH)(H₂O)₄]⁺ + H₂O + H⁺", "known_error": "Against 183 pKa values of complexes and oxoacids that were measured, or follow from measured constants, ωB97M-V's values with 12 outer waters were 1.6 powers of ten off on average (26% of their mean size), with a mean error of −0.3. The other methods' average misses were: PBE0-D3(BJ) 2.2, r²SCAN-D4 2.6, CCSD(T) 2.1 (on 81). Between like-charged cases that differ only in the ion or the ligand, the 1548 changes were off by 55% of their measured mean size, and 90% of the 1221 of a power of ten or more had the right sign. Within one oxidation state, the 563 changes were off by 80% of their measured mean size, and 85% of the 362 of a power of ten or more had the right sign. The check of ωB97M-V, whose marks were 2 powers of ten, 50% and 85%, was missed. For the 27 with this case's charges, the mean error was −0.4, with a standard deviation of 1.6. Too few have this ion or this ligand to give an error for those.", "scatter": "Independent searches of one solute's outer waters scatter by about 6 kJ/mol, which here is a standard deviation of about 1.4 in the value.", "pKa": {"ωB97M-V": 3.5, "PBE0-D3(BJ)": -0.1, "r²SCAN-D4": 0.9}, "agreement": "The 3 methods differ in sign, and span 3.6, or 103% of ωB97M-V's value. They share the structures and the model of the water, whose errors aren't in that spread."}, {"model": "with no outer waters", "equation": "[CeF₂(H₂O)₇]²⁺ ⇌ [CeF₂(OH)(H₂O)₅]⁺ + H₂O + H⁺", "known_error": "Against 184 pKa values of complexes and oxoacids that were measured, or follow from measured constants, ωB97M-V's values with no outer waters were 3.7 powers of ten off on average (61% of their mean size), with a mean error of −1.6. The other methods' average misses were: PBE0-D3(BJ) 3.7, r²SCAN-D4 3.6, LC-ωPBE-D3(BJ) 3.8, CCSD(T) 4.3 (on 98). Between like-charged cases that differ only in the ion or the ligand, the 1583 changes were off by 91% of their measured mean size, and 87% of the 1256 of a power of ten or more had the right sign. Within one oxidation state, the 564 changes were off by 118% of their measured mean size, and 85% of the 363 of a power of ten or more had the right sign. The check of ωB97M-V, whose marks were 2 powers of ten, 50% and 85%, was missed. For the 27 with this case's charges, the mean error was −3.1, with a standard deviation of 2.6. Too few have this ion or this ligand to give an error for those.", "pKa": {"ωB97M-V": -2.9, "PBE0-D3(BJ)": -1.8, "r²SCAN-D4": -1.6, "LC-ωPBE-D3(BJ)": -2.1}, "agreement": "The 4 methods agree in sign, and span 1.3, or 45% of ωB97M-V's value. They share the structures and the model of the water, whose errors aren't in that spread.", "in_another_continuum": {"ωB97M-V in C-PCM": -7.5}}], "free_energy's_parts_kJ_per_mol": {"ωB97M-V energy in a vacuum": 628.6, "ωB97M-V SMD solvation": 559.4, "the protons' cited hydration": -1112.5, "B3LYP-D4 nuclear motion, with spin and symmetry": -92.1, "total with no outer waters": -16.7, "ωB97M-V change to the model with outer waters": 36.7, "total with 12 outer waters": 20.0}, "species": [{"species": "[CeF₂(H₂O)₇]²⁺", "spin": "singlet", "coordination_number": 9, "shape": "tricapped trigonal prismatic", "bonds_to_the_centre": [{"donor": "F", "B3LYP-D4_lengths_Å": [2.08, 2.085], "ωB97M-V_bond_orders": [1.01, 1.0]}, {"donor": "H₂O", "B3LYP-D4_lengths_Å": [2.512, 2.532, 2.537, 2.555, 2.576, 2.595, 2.601], "ωB97M-V_bond_orders": [0.37, 0.35, 0.35, 0.34, 0.32, 0.3, 0.31]}], "ωB97M-V_charges_e": {"Ce": 1.45, "F, on average": -0.4, "H₂O, on average": 0.19}, "most_positive_proton": {"on": "O", "ωB97M-V_charge_e": 0.433, "B3LYP-D4_bond_length_Å": 0.972}, "ωB97M-V_levels_eV": {"highest filled": -12.269, "lowest empty": -2.339}, "ωB97M-V_dipole_D": 21.18, "ωB97M-V_SMD_solvation_energy_kJ_per_mol": -1040.8, "B3LYP-D4_zero_point_energy_kJ_per_mol": 455.7, "symmetry_number": 1, "searched": {"relaxations by the learned potential": 396, "constitutions ranked by DFT": 27, "forms that DFT began to relax": 15}, "other_forms": [{"form": "[CeF₂(H₂O)₆]²⁺", "spin": "singlet", "shape": "dodecahedral", "donors": {"F": 2, "H₂O": 6}, "free_energy_above_it_with_no_outer_waters_kJ_per_mol": {"ωB97M-V": -20.6, "PBE0-D3(BJ)": -25.8, "r²SCAN-D4": -17.5, "LC-ωPBE-D3(BJ)": -28.4}}], "B3LYP-D4_harmonic_wavenumbers_cm⁻¹": "55 59 80 90 102 111 117 123 129 136 140 145 150 159 167 173 182 191 198 210 216 229 233 237 246 248 256 270 276 315 363 365 403 410 413 422 437 478 491 507 515 525 530 549 590 1551 1558 1563 1567 1570 1578 1586 3729 3741 3742 3744 3745 3746 3754 3808 3822 3823 3824 3826 3827 3836", "B3LYP-D4_atoms_Å": "Ce 0.000 0.000 0.000; F -1.411 -1.444 -0.501; F -0.481 0.909 -1.813; O -2.311 1.040 0.326; O 0.694 -2.271 0.999; O 1.293 -1.425 -1.615; O -0.786 -0.214 2.403; O 2.044 1.223 -1.044; O 2.079 0.014 1.552; O 0.135 2.326 0.991; H -2.288 1.929 0.717; H -2.920 0.528 0.883; H 1.237 -2.166 1.797; H -0.047 -2.843 1.255; H 2.097 -0.958 -1.898; H 1.595 -2.241 -1.181; H -1.256 0.555 2.766; H -0.075 -0.413 3.035; H 1.783 1.911 -1.677; H 2.691 1.639 -0.453; H 2.913 -0.195 1.100; H 2.217 0.889 1.951; H 0.070 2.366 1.960; H 0.946 2.809 0.761", "its_clusters_with_outer_waters": [{"its_form_in_this_cluster": {"form": "[CeF₂(H₂O)₆]²⁺", "spin": "singlet", "shape": "square antiprismatic", "donors": {"F": 2, "H₂O": 6}}, "hydrogen_bonds_given_to_the_outer_waters": 12, "hydrogen_bonds_taken_from_them": 4, "ωB97M-V_charge_on_them_e": 0.66, "B3LYP-D4_bonds_to_the_centre_Å": {"F": [2.093, 2.096], "H₂O": [2.471, 2.472, 2.487, 2.489, 2.542, 2.543]}, "ωB97M-V_chemical_potential_less_that_with_no_outer_waters_kJ_per_mol": -28.2}], "the_first_cluster's_B3LYP-D4_atoms_Å": "Ce 0.000 0.000 0.000; F -1.081 -1.671 -0.649; F -0.382 0.964 -1.821; O -2.393 0.638 0.234; O 0.700 -2.009 1.392; O 1.598 -1.009 -1.593; O -0.417 0.445 2.395; O 3.231 1.267 -1.593; O 2.278 0.460 0.891; O 0.299 2.505 0.320; H -2.500 1.588 0.483; H -2.767 0.107 0.977; H 1.121 -1.720 2.232; H -0.090 -2.558 1.657; H 2.256 -0.312 -1.818; H 2.106 -1.759 -1.175; H -0.883 1.229 2.796; H 0.289 0.146 3.015; H 2.778 2.090 -1.874; H 2.934 1.146 -0.663; H 3.038 -0.163 1.036; H 2.322 1.177 1.569; H 0.886 2.700 1.095; H 0.738 2.915 -0.467; O 2.777 -2.990 -0.194; H 3.493 -2.455 0.218; H 2.028 -2.870 0.429; O 0.603 2.815 4.722; H -0.317 2.701 4.390; H 0.760 2.047 5.292; O -1.516 -3.388 2.093; H -2.124 -2.652 2.332; H -1.420 -3.915 2.901; O 5.714 0.208 -1.072; H 6.374 0.869 -0.812; H 4.927 0.726 -1.361; O 1.603 3.545 -1.873; H 1.046 3.635 -2.663; H 2.010 4.418 -1.752; O 2.013 2.669 2.423; H 1.544 2.715 3.300; H 2.698 3.354 2.442; O -2.813 -0.966 2.463; H -3.351 -0.502 3.140; H -1.913 -0.590 2.582; O -2.241 3.276 0.940; H -2.629 4.041 0.490; H -1.301 3.212 0.642; O -1.850 2.415 3.507; H -2.640 1.918 3.818; H -2.118 2.873 2.678; O 4.460 -1.115 0.953; H 5.012 -1.238 1.741; H 5.026 -0.651 0.282; O 1.583 -0.801 3.745; H 2.461 -0.390 3.782; H 1.449 -1.209 4.615; O -4.013 0.799 4.283; H -4.070 0.571 5.225; H -4.895 1.137 4.055"}, {"species": "[CeF₂(OH)(H₂O)₅]⁺", "spin": "singlet", "coordination_number": 8, "shape": "dodecahedral", "bonds_to_the_centre": [{"donor": "F", "B3LYP-D4_lengths_Å": [2.124, 2.126], "ωB97M-V_bond_orders": [0.89, 0.9]}, {"donor": "OH", "B3LYP-D4_lengths_Å": [2.122], "ωB97M-V_bond_orders": [1.15]}, {"donor": "H₂O", "B3LYP-D4_lengths_Å": [2.546, 2.577, 2.59, 2.608, 2.617], "ωB97M-V_bond_orders": [0.33, 0.31, 0.3, 0.29, 0.28]}], "ωB97M-V_charges_e": {"Ce": 1.38, "F, on average": -0.47, "H₂O, on average": 0.17, "OH": -0.29}, "most_positive_proton": {"on": "O", "ωB97M-V_charge_e": 0.431, "B3LYP-D4_bond_length_Å": 0.971}, "ωB97M-V_levels_eV": {"highest filled": -11.265, "lowest empty": -1.334}, "ωB97M-V_dipole_D": 17.06, "ωB97M-V_SMD_solvation_energy_kJ_per_mol": -450.6, "B3LYP-D4_zero_point_energy_kJ_per_mol": 352.7, "symmetry_number": 0.5, "searched": {"relaxations by the learned potential": 396, "constitutions ranked by DFT": 29, "forms that DFT began to relax": 13}, "other_forms": [{"form": "[CeF₂(OH)(H₂O)₄]⁺", "spin": "singlet", "shape": "capped trigonal prismatic", "donors": {"F": 2, "H₂O": 4, "OH": 1}, "free_energy_above_it_with_no_outer_waters_kJ_per_mol": {"ωB97M-V": -0.5, "PBE0-D3(BJ)": -6.2, "r²SCAN-D4": 0.6, "LC-ωPBE-D3(BJ)": -7.6}}, {"form": "[CeF₂(OH)(H₂O)₃]⁺", "spin": "singlet", "shape": "octahedral", "donors": {"F": 2, "H₂O": 3, "OH": 1}, "free_energy_above_it_with_no_outer_waters_kJ_per_mol": {"ωB97M-V": -4.3, "PBE0-D3(BJ)": -14.9, "r²SCAN-D4": 1.5, "LC-ωPBE-D3(BJ)": -18.3}}], "B3LYP-D4_harmonic_wavenumbers_cm⁻¹": "74i 56 69 85 93 108 110 116 124 126 138 138 149 154 163 170 185 190 206 207 220 234 247 254 294 300 347 382 385 389 407 420 431 460 471 476 492 535 1565 1568 1572 1574 1578 3750 3750 3754 3755 3758 3766 3828 3830 3833 3836 3839", "B3LYP-D4_atoms_Å": "Ce 0.000 0.000 0.000; F 1.673 0.540 -1.191; F -0.069 -2.118 -0.169; O -0.664 -0.426 -2.454; O 2.094 -0.965 1.239; O -0.787 -0.465 2.376; O -2.492 -0.695 -0.116; O -1.053 1.804 -0.371; O 1.052 1.775 1.595; H -0.544 0.353 -3.021; H -1.610 -0.636 -2.508; H 2.748 -0.307 1.526; H 1.867 -1.463 2.041; H -0.642 0.263 3.003; H -1.729 -0.690 2.449; H -2.723 -1.524 0.333; H -3.121 -0.036 0.218; H -1.751 2.126 0.225; H 1.405 1.452 2.440; H 0.449 2.499 1.826", "forms_compared_with_outer_waters": {"about": "Each is from its own search, and as DFT left it. Their free energies are by ωB97M-V and B3LYP-D4's vibrations, since the learned potential's were in doubt here.", "forms": [{"form": "[CeF₂(OH)(H₂O)₄]⁺", "spin": "singlet", "shape": "capped trigonal prismatic", "donors": {"F": 2, "H₂O": 4, "OH": 1}, "free_energy_kJ_per_mol": 0}, {"form": "[CeF₂(OH)(H₂O)₅]⁺", "spin": "singlet", "shape": "dodecahedral", "donors": {"F": 2, "H₂O": 5, "OH": 1}, "free_energy_kJ_per_mol": 15}, {"form": "[CeF₂(OH)(H₂O)₃]⁺", "spin": "singlet", "shape": "octahedral", "donors": {"F": 2, "H₂O": 3, "OH": 1}, "free_energy_kJ_per_mol": 16}]}, "its_clusters_with_outer_waters": [{"its_form_in_this_cluster": {"form": "[CeF₂(OH)(H₂O)₄]⁺", "spin": "singlet", "shape": "capped trigonal prismatic", "donors": {"F": 2, "H₂O": 4, "OH": 1}}, "hydrogen_bonds_given_to_the_outer_waters": 9, "hydrogen_bonds_taken_from_them": 3, "ωB97M-V_charge_on_them_e": 0.41, "B3LYP-D4_bonds_to_the_centre_Å": {"F": [2.122, 2.128], "OH": [2.158], "H₂O": [2.474, 2.474, 2.514, 2.547]}, "ωB97M-V_chemical_potential_less_that_with_no_outer_waters_kJ_per_mol": -7.6}], "the_first_cluster's_B3LYP-D4_atoms_Å": "Ce 0.000 0.000 0.000; F 0.570 1.534 -1.361; F 1.483 -1.183 -0.951; O -1.279 -0.814 -1.955; O 1.123 -1.078 1.974; O -2.321 1.106 3.129; O -1.366 -1.998 0.794; O -1.850 1.010 0.463; O 0.910 1.770 1.469; H -2.244 -0.673 -1.842; H -1.135 -1.766 -2.208; H 1.825 -0.598 2.482; H 0.514 -1.469 2.636; H -1.425 1.166 3.523; H -2.664 0.215 3.361; H -1.187 -2.147 1.752; H -2.355 -1.959 0.734; H -2.062 1.049 1.438; H 0.694 1.641 2.418; H 0.649 2.705 1.244; O -0.832 -2.411 3.487; H -0.726 -3.388 3.371; H -1.790 -2.216 3.627; O 0.314 -0.971 5.537; H -0.093 -1.578 4.874; H -0.268 -1.012 6.311; O 2.935 0.339 3.446; H 3.316 -0.179 4.172; H 2.223 0.867 3.861; O -0.803 -4.547 -0.020; H -1.655 -5.006 -0.091; H -1.036 -3.624 0.251; O 0.190 4.279 0.792; H -0.702 4.133 0.383; H 0.029 4.842 1.564; O -2.160 3.568 -0.390; H -2.966 3.910 0.025; H -2.096 2.622 -0.094; O -0.309 -4.996 2.782; H -0.441 -4.953 1.809; H -0.888 -5.714 3.082; O -0.679 -3.366 -2.600; H -1.307 -3.817 -3.184; H -0.681 -3.888 -1.767; O -3.387 -1.463 3.483; H -3.756 -1.639 2.587; H -4.107 -1.628 4.109; O 0.328 1.364 4.189; H 0.306 2.113 4.804; H 0.300 0.543 4.753; O -4.078 -1.914 0.834; H -4.202 -1.236 0.124; H -4.522 -2.718 0.526; O -3.806 -0.010 -1.044; H -4.417 0.640 -1.423; H -3.172 0.497 -0.467"}], "run_times": ["a search by a learned potential (OrbMol-v2, with a cheap continuum), with single points by B3LYP-D4 in C-PCM water in PySCF, 3 runs (3 to 27 atoms): 18 to 484 s each on 8 vCPUs (AMD EPYC).", "relaxation of the likeliest forms by B3LYP-D4 in C-PCM water, in PySCF, 5 runs (11 to 24 atoms): 237 to 1,225 s each on 8 vCPUs (AMD EPYC).", "a search by a learned potential (OrbMol-v2, with a cheap continuum), with single points and forces by B3LYP-D4 in C-PCM water in PySCF, 2 runs (23 to 27 atoms): 558 to 683 s each on 8 vCPUs (AMD EPYC).", "relaxation of the likeliest forms by B3LYP-D4 in C-PCM water, in PySCF (27 atoms): 1,035 s on 16 vCPUs (AMD EPYC).", "a search by a learned potential (OrbMol-v2, with a cheap continuum and a closed-shell stand-in for the centre), with single points and forces by B3LYP-D4 in C-PCM water in PySCF, 2 runs (23 to 27 atoms): 770 to 794 s each on 8 vCPUs (AMD EPYC).", "relaxation of the likeliest forms by B3LYP-D4 in C-PCM water, in PySCF (3 atoms): 17 s on 4 vCPUs (AMD EPYC).", "vibrations by B3LYP-D4 in C-PCM water, in PySCF (3 atoms): 5 s on 4 vCPUs (AMD EPYC).", "def2-TZVPD single points in PySCF, in four functionals in SMD water, and in ωB97M-V also in C-PCM and a vacuum, 11 runs (3 to 24 atoms): 11 to 1,325 s each on 4 vCPUs (AMD EPYC, Intel Xeon).", "def2-TZVPD single points in PySCF, in four functionals in SMD water, and in ωB97M-V also in C-PCM and a vacuum (27 atoms): 799 s on 8 vCPUs (Intel Xeon).", "vibrations by B3LYP-D4 in C-PCM water, in PySCF, 5 runs (14 to 24 atoms): 271 to 1,036 s each on 16 vCPUs (AMD EPYC, Intel Xeon).", "a search of outer waters by a learned potential (OrbMol-v2, with a cheap continuum), 5 runs (50 to 60 atoms): 756 to 1,749 s each on 32 vCPUs (AMD EPYC, Intel Xeon).", "relaxation with outer waters by B3LYP-D4 in C-PCM water, in PySCF, 6 runs (50 to 57 atoms): 1,134 to 2,008 s each on 16 vCPUs (AMD EPYC, Intel Xeon).", "a search of outer waters by a learned potential (OrbMol-v2, with a cheap continuum), with a closed-shell stand-in for the centre, 5 runs (50 to 60 atoms): 1,092 to 2,700 s each on 32 vCPUs (AMD EPYC, Intel Xeon).", "def2-TZVPD single points in PySCF, in three functionals in SMD water, 4 runs (56 to 60 atoms): 1,273 to 1,614 s each on 32 vCPUs (AMD EPYC, Intel Xeon).", "relaxation with outer waters by B3LYP-D4 in C-PCM water, in PySCF, 4 runs (59 to 60 atoms): 1,289 to 2,762 s each on 32 vCPUs (AMD EPYC, Intel Xeon).", "vibrations with outer waters by B3LYP-D4 in C-PCM water, in PySCF, 14 runs (50 to 60 atoms): 2,083 to 8,672 s each on 32 vCPUs (AMD EPYC, Intel Xeon).", "a search for forms with more bound waters by a learned potential (OrbMol-v2, with a cheap continuum), with single points by B3LYP-D4 in C-PCM water in PySCF (23 atoms): 110 s on 8 vCPUs (AMD EPYC).", "def2-TZVPD single points in PySCF, in three functionals in SMD water (50 atoms): 1,624 s on 16 vCPUs (Intel Xeon)."]}